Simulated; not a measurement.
{"formula": "Sr2Pd3AuGe4", "space_group": "P-4m2", "property": "orbital make-up of the electronic states", "method": {"name": "r²SCAN, with Löwdin's projections of the states", "program": "our DFT code", "known_error": "In our tests on 61 crystals, our DFT code and VASP agreed within 0.05 eV on a centre and 1 point on a share nine times in ten, but another choice of orbitals often changes a share by 10 to 60% of itself, and typically moves a centre by 0.1 eV, or by 0.3 for an early metal's d and 0.7 for a metal's p."}, "notes": ["Our DFT code projects the states on free atoms' orbitals, made orthogonal by Löwdin's method, and our own script averages over energy, so counts and shares are approximate.", "A shell's centre is the mean energy of the middle 80% of its filled states, over all its element's atoms, and its marks are the means around their 10% and 90% points. Its count includes its share of the bonds, so a formally empty shell has one too.", "Energies are from the Fermi level, and states are counted down to −12 eV, or −17 for Ge 4s and Ge 4p. A shell may have gaps between its marks, so its centre is a mean and needn't be a level. Weight in a distant band can pull a mark far out, and the centre too.", "Densities of states are of both spins, and are converged to about 5%, except beside narrow peaks and in dips. Those at the Fermi level are averaged over about 0.1 eV, so beside a steep edge they take in its tail.", "The rest of the states lies in shells that aren't named, such as most elements' outer s, or in no orbital, as between the atoms. Most metals' empty p shells aren't projected on, so their neighbours' counts and shares take in part of that weight.", "The empty d shell of Sr is projected on for the shares, and not for the counts.", "The d shell of Sr is wide enough to take in part of the neighbours' states, so its weight at the Fermi level can be too high.", "These states are calculated without spin–orbit coupling, which would split Au 5d."], "values": {"filled_shells": {"Pd 4d": {"electrons_per_atom": 9.3, "centre_eV": -3.47, "lower_mark_eV": -5.0, "upper_mark_eV": -1.9}, "Au 5d": {"electrons_per_atom": 9.6, "centre_eV": -5.22, "lower_mark_eV": -6.2, "upper_mark_eV": -3.4}, "Ge 4s": {"electrons_per_atom": 1.6, "centre_eV": -8.63, "lower_mark_eV": -10.3, "upper_mark_eV": -2.4}, "Ge 4p": {"electrons_per_atom": 3.1, "centre_eV": -3.01, "lower_mark_eV": -5.9, "upper_mark_eV": -0.5}}, "states_at_the_fermi_level_per_eV_per_atom": 0.43, "mean_states_per_eV_per_atom_in_ranges_from_the_fermi_level": {"−1.5 to 0 eV": 0.51, "−0.3 to 0 eV": 0.45, "0 to 0.3 eV": 0.45, "0 to 1.5 eV": 0.36}, "shares_at_the_fermi_level_percent": {"Ge 4p": 47, "Pd 4d": 19, "Sr 4d": 19, "Ge 4s": 5, "Au 5d": 3, "the rest": 7}, "states_at_the_fermi_level_per_eV_per_atom_of_its_element": {"Sr 4d": 0.4, "Pd 4d": 0.27, "Au 5d": 0.14, "Ge 4s": 0.054, "Ge 4p": 0.51}}, "structure": {"cell": {"a": 4.433, "c": 10.251}, "sites": [["Sr", "2g", 0, 0.5, 0.2538], ["Pd", "1a", 0, 0, 0], ["Pd", "2g", 0, 0.5, 0.6228], ["Au", "1b", 0.5, 0.5, 0], ["Ge", "1c", 0.5, 0.5, 0.5], ["Ge", "1d", 0, 0, 0.5], ["Ge", "2g", 0, 0.5, 0.8693]], "relaxed_in": "r²SCAN", "starting_structure": "a calculated one from the Alexandria database"}, "ground_state": {"method": "r²SCAN", "program": "our DFT code", "energy_above_hull_meV_per_atom": 24, "magnetic_order": "none"}, "notes_on_the_results": {"notes": ["Within 1.5 eV of the Fermi level the density of states, per eV and atom and averaged over about 0.1 eV, is highest (0.57) at −1.25 eV. Within 1.5 eV of the Fermi level it is lowest (0.25) at +1.35 eV."]}, "run_times": {"this_property": ["Our DFT code, r²SCAN single point with density of states, 2 runs (10 atoms, 256 k-points, 1,575-point k-mesh for the density of states): 35 to 36 s each on 16 vCPUs (AMD EPYC).", "Of these, the runs added for the analysis of the shells (methods run: r²SCAN) used 9.6 vCPU-minutes.", "Of these, the runs added for the analysis of the Fermi level (methods run: r²SCAN) used 9.3 vCPU-minutes.", "A calculation may also rest on runs that weren't added for it."]}}